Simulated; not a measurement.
{"formula": "Cr5As4", "space_group": "I4/m", "property": "relaxed structure and formation energy", "method": {"name": "r²SCAN", "program": "dft", "known_error": "On magnetic metals in our tests, it missed measured formation enthalpies by 0.08 eV per atom and volumes by 2% on average. Its competing phases and elements may have used any of our builds. Put on one zero, their energies agreed within 0.13 meV per atom in nine of ten, but about one magnetic run in fifty ended in another state."}, "notes": ["A learned potential took the relaxation's first steps, and DFT finished it. No distortion of lower symmetry was looked for, except any that an order of spins or orbitals brings, so the crystal may be unstable against one.", "The hull is built from a list of measured and predicted phases of these elements, in the same method. Most of those were relaxed by a learned potential and then loosely by DFT, which in a few left the potential's cell as it was.", "In our tests the cohesive energies of 22 transition metals missed by 0.4 eV per atom on average, and a compound carries its elements' errors in proportion.", "The states at the Fermi level are averaged over about 0.1 eV.", "A label such as Cr1 counts that element's sites, in the structure's order.", "Our list of phases has no other structure of this formula, so none was compared.", "r²SCAN puts the magnetic metals Cr, Fe and Co too low in energy beside many of their compounds, so one that has been made can seem unstable, most of all where that element is among its competing phases. In our tests, the formation energies of CoSb, Co₂P, Zr₂Co, HfCo₂, FeGe, FeSi and Cr₃Si lay about 0.1 to 0.2 eV per atom above measured ones, but those of Pt's alloys with Cr or Fe (CrPt₃, FePt, FePt₃ and Fe₃Pt) lay about as far below.", "r²SCAN can give a metal moments that are too large, or that the real one lacks, and can choose the wrong order.", "r²SCAN's large moments on Cr made several metals' volumes over 5% too large in our tests."], "structure": {"cell": {"a": 9.278, "c": 3.515}, "sites": [["Cr", "2a", 0, 0, 0], ["Cr", "8h", 0.3069, 0.3851, 0], ["As", "8h", 0.063, 0.272, 0]], "relaxed_in": "r²SCAN", "before_relaxation": {"source": "a calculated one, made by putting other elements into a structure from the Materials Project or the Crystallography Open Database and relaxing it with the learned potential PET-OMat", "space_group": "I4/m", "cell": {"a": 9.087, "c": 3.112}, "sites": [["Cr", "2a", 0, 0, 0], ["Cr", "8h", 0.3049, 0.3836, 0], ["As", "8h", 0.0631, 0.2853, 0]]}}, "values": {"formation_energy_eV_per_atom": -0.273, "energy_above_hull_meV_per_atom": 86, "cohesive_energy_eV_per_atom": 3.49, "band_gap_eV": 0.0, "states_at_fermi_level_per_eV_per_atom": 0.4, "unenhanced_sommerfeld_coefficient_mJ_per_K2_per_mol_of_atoms": 0.95, "density_g_per_cm3": 6.14, "volume_Å3_per_atom": 16.81, "magnetic_order": "antiferromagnetic", "kind_of_order_is_decided_in_this_method": true, "net_moment_μB_per_formula_unit": 0.0, "dimensions_of_bonding": 3, "is_polar": false, "nearest_neighbours_Å": {"Cr–As": 2.49}, "neighbours": {"Cr1": "4 As at 2.59 Å and 8 Cr at 2.73 Å", "Cr2": "5 As (1 at 2.49, 2 at 2.52 and 2 at 2.58 Å) and 4 Cr (2 at 2.73 and 2 at 2.95 Å)", "As": "6 Cr at 2.49 to 2.59 Å"}, "lowest_mixture_of_other_formulas": [{"formula": "CrAs", "space_group": "P6_3/mmc", "share_of_atoms": 0.889, "formation_energy_eV_per_atom": -0.404, "structure_is_from": "the Materials Project"}, {"formula": "Cr", "share_of_atoms": 0.111}], "energy_above_that_mixture_meV_per_atom": 86}, "notes_on_the_results": {"notes": ["Through its 4 As, Cr1 shares edges with 8 Cr, and corners with 4 Cr (Cr–As–Cr 128°). Through its 5 As, Cr2 shares edges with 8 Cr, and corners with 9 Cr (Cr–As–Cr 128 to 136°).", "The formation energy is relative to antiferromagnetic bcc Cr and black As (not its usual form)."]}, "run_times": {"relaxation_and_ground_state": ["r²SCAN single point, 4 runs (9 atoms, spin-polarised): from 2.5 min (81 k-points) to 7.2 min (384 k-points, light settings) on 4 vCPUs, summing to 20 min.", "r²SCAN relaxation, 5 runs (spin-polarised): from 10 s (9 atoms, 324 k-points, 2 steps) to 40 s (9 atoms, 324 k-points, 7 steps) on 16 vCPUs (AMD EPYC), summing to 2.1 min.", "r²SCAN single point, 4 runs (9 atoms, 324 k-points, spin-polarised, light settings): 15 to 17 s each on 4 vCPUs (AMD EPYC), summing to 65 s.", "r²SCAN single point, 21 runs (spin-polarised): from 6 s (18 atoms, 162 k-points, light settings) to 36 s (18 atoms, 192 k-points, light settings) on 16 vCPUs (AMD EPYC), summing to 5.8 min.", "r²SCAN single point with band energies (18 atoms, 324 k-points, bands at 118 k-points, spin-polarised): 43 s on 16 vCPUs (AMD EPYC).", "Together these used 3.7 vCPU-hours."]}}